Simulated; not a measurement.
{"formula": "Ni3SnSb5", "space_group": "P2/m", "property": "Mössbauer parameters", "of": {"nucleus": "119Sn"}, "method": {"name": "r²SCAN", "program": "dft", "known_error": "In our tests its isomer shifts missed 27 measured ones by 0.12 mm/s on average, and its splittings were typically a quarter off, and too large for tin(II)."}, "notes": ["The parameters are for atoms at rest. Velocities are for the γ ray of 23.87 keV. The splitting has the sign of eQVzz, for the excited level's tabulated quadrupole moment Q of −132 mb (Stone, IAEA, INDC(NDS)-0833, 2021).", "The isomer shift is against CaSnO₃ or SnO₂, from the density at the nucleus by a straight line that is fitted to the measured shifts of 27 sites. How well it ranks similar crystals hasn't been tested.", "Spin–orbit coupling is left out, which can move the gradients at and beside Sn and Sb. In our tests it moved some heavy elements' by next to nothing, and Bi's in Bi₂Se₃ by over half.", "The remaining notes are on the crystal's structure and ground state.", "r²SCAN puts grey tin, the reference for Sn, about 0.1 eV per atom too far below white tin, the metal (against the real difference in Mehl et al., arXiv:2010.07168). So a metal's formation energy can be about 0.1 eV too high for each Sn atom, as our fit to measured intermetallics also finds, with a wide scatter. That changes its energy above the hull only where elemental Sn is a competing phase."], "values": {"sites": {"Sn": {"isomer_shift_mm_per_s": 2.24, "quadrupole_splitting_mm_per_s": 0.86, "Vzz_1e21_V_per_m2": -9.82, "asymmetry": 0.61, "Vzz_axis": "towards a neighbouring Ni"}}}, "structure": {"cell": {"a": 6.36, "b": 3.83, "c": 15.54, "beta": 90.45}, "sites": [["Ni", "1a", 0, 0, 0], ["Ni", "1h", 0.5, 0.5, 0.5], ["Ni", "2m", 0.0056, 0, 0.6644], ["Ni", "2n", 0.4965, 0.5, 0.8362], ["Sn", "2m", 0.353, 0, 0.2603], ["Sb", "2m", 0.3574, 0, 0.928], ["Sb", "2m", 0.3615, 0, 0.5931], ["Sb", "2n", 0.14, 0.5, 0.0963], ["Sb", "2n", 0.1404, 0.5, 0.4267], ["Sb", "2n", 0.1441, 0.5, 0.7587]], "relaxed_in": "r²SCAN", "starting_structure": "a calculated one from the Alexandria database"}, "ground_state": {"method": "r²SCAN", "program": "dft", "energy_above_hull_meV_per_atom": 5, "magnetic_order": "none"}, "notes_on_the_results": {"notes": ["By Löwdin's projections, Sn's valence shell holds 1.62 s and 2.58 p electrons, of which the p orbital along the axis of Vzz holds 0.94 electrons, and the two across it 0.82 each on average. These counts move charge from anions to cations, so they compare only between sites with like neighbours, and to about 0.03 electron. In our tests an imbalance of under 0.2 electron followed the gradient poorly. In a few test crystals an s electron was worth about +3.6 mm/s of shift, and a p electron −0.4."]}, "run_times": {"this_property": ["r²SCAN single point with electric field gradients, 2 runs (18 atoms): 56 s (224 k-points) and 78 s (480 k-points) on 16 vCPUs (Intel Xeon).", "r²SCAN single point (18 atoms, 224 k-points): 1.9 min on 16 vCPUs (Intel Xeon).", "Together these used 66 vCPU-minutes."]}}